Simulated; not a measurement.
{"subject": "Segregation of Pd to the coincidence interface of Ru(0001) with N-terminated TiN(111)", "series": ["Guests at the coincidence interface of Ru(0001) with N-terminated TiN(111), in which the guest changes", "Pd at the interfaces of Ru (hcp), in which the other material or the faces that meet changes"], "method": "Plane-wave PAW r²SCAN, at a cutoff of 510 eV, with no spin–orbit coupling, zero-point energy or entropy. The periodic cell has 187 sites and one guest for every 1.01 nm² of the interface, 10.8 Å from its images. Its size is fixed, and its second interface, whose atoms are held, is 12.3 Å away across the Ru. The learned potential PET-MAD proposed forms at the interface from 27 starts. r²SCAN relaxed 7 of those forms, mostly the likeliest to be lowest. The perfect crystal, in a cell of 96 sites, was searched likewise. The starts had the guest both on sites and in holes, and an atom that it replaces goes to the perfect crystal. A guest beside a vacancy wasn't tried, and a large one may lie lower there. Nor was it tried on the sites of the TiN or inside that, where it may lie lower. Relaxations ran to 0.015 eV/Å, looser than the program's default, on 4 k-points with a Gaussian smearing of 0.25 eV. Each energy is a single point on 27 k-points, at a smearing of 0.15 eV, with a search for lower electronic states, extrapolated to no smearing. In those the program solves a few k-points and interpolates to the rest, which isn't its default, and the search's trials take a coarser mesh. The other cells' meshes are about as dense. The other methods are such single points on r²SCAN's lowest structures, scaled to their own volume of Ru: PBEsol (480 eV, lengths × 0.9954) and RPBE (480 eV, lengths × 1.0116). Neighbours are an element's atoms up to 1.25 times as far as its nearest. A segregation energy is a form's energy less that of the guest's lowest form in the perfect crystal, so a negative one means that the interface binds it. Whether the guest would dissolve or precipitate isn't tested.", "known_errors": "In our tests on 6 cases at interfaces, twice the area moved the lowest segregation energy by 0.04 eV on average (8% of the mean size, and at most 0.11 eV), and the change in the work of separation by 0.07 eV on average (8% of the mean size, and at most 0.18 eV). Harder searches on other potentials found a form over 0.05 eV lower, in the bulk or at the interface, in none of 20 random cases, and on the faces in 4 of 20. None of those tests had a compound wire or SiO2. ", "lab_check": "Too few measurements could be compared to pass or fail our segregation energies at interfaces. Against the only one, a loosely measured enthalpy at Al's interface with Al₂O₃, r²SCAN bound the guest too weakly, by 57% of the measured size.", "clean_interface": {"method": "r²SCAN", "surface_cells_of_wire_and_partner": [16, 13], "angle_between_their_shortest_lattice_vectors_deg": 13.9, "wire_strain_percent": 0, "partner_principal_strains_percent": [0.3, 0.3], "wire_thickness_A": 12.3, "partner_thickness_A": 8.9, "wire_atoms_in_a_full_layer": 16, "wire_atoms_added_at_the_interface": 0, "wires_outer_layers": [{"atoms": 16, "spacing_from_the_partners_first_layer_A": 1.81}], "pairs_across_the_interface": {"Ru-N": {"shortest_A": 2.0, "within_2.6_A": {"pairs_per_nm2": 23.7, "mean_A": 2.21}}, "Ru-Ti": {"shortest_A": 2.84, "within_3.67_A": {"pairs_per_nm2": 36.5, "mean_A": 3.27}}}, "work_of_separation_J_m2": 2.63, "work_of_parting_one_layer_within_the_wire_J_m2": 5.77, "found_by": "learned potentials' searches over translations and the number of the wire's atoms, with the lowest forms relaxed in r²SCAN. The orientation and termination were chosen, and the interface was kept sharp."}, "in_the_perfect_crystal": [{"form": "in place of Ru", "r²SCAN": {"site_without_the_guest": {"neighbours": "12 Ru at a mean 2.67 Å", "Voronoi_volume_A3": 13.5}, "guest_to_neighbours_A": {"Ru": [2.67, 2.67, 2.67, 2.67, 2.67, 2.67, 2.72, 2.72, 2.72, 2.72, 2.72, 2.72]}, "guest_Voronoi_volume_A3": 13.9, "largest_move_of_the_host_A": 0.03, "guest_Bader_charge_e": -0.28, "guest_Hirshfeld_moment_muB": 0.0}, "PBEsol": {"guest_Hirshfeld_moment_muB": 0.0}, "RPBE": {"guest_Hirshfeld_moment_muB": 0.0}}], "at_the_interface": [{"form": "in place of Ru, 0.8 Å from the plane", "such_places_per_nm2": 2.96, "r²SCAN": {"site_without_the_guest": {"neighbours": "2 N at a mean 2.23 Å, 9 Ru at a mean 2.70 Å and 3 Ti at a mean 3.26 Å", "Voronoi_volume_A3": 12.6}, "guest_to_neighbours_A": {"N": [2.36, 2.37, 2.85], "Ru": [2.62, 2.64, 2.68, 2.69, 2.73, 2.75, 2.77, 2.79, 2.82], "Ti": [2.98, 3.42, 3.42]}, "guest_Voronoi_volume_A3": 13.3, "largest_move_of_the_host_A": 0.15, "guest_Bader_charge_e": -0.01, "guest_Hirshfeld_moment_muB": 0.0, "segregation_energy_eV": -0.36}, "PBEsol": {"guest_Hirshfeld_moment_muB": 0.0}, "RPBE": {"guest_Hirshfeld_moment_muB": 0.0}}, {"form": "in place of Ru, 0.9 Å from the plane", "such_places_per_nm2": 2.96, "r²SCAN": {"site_without_the_guest": {"neighbours": "1 N at a mean 2.10 Å and 9 Ru at a mean 2.66 Å", "Voronoi_volume_A3": 12.7}, "guest_to_neighbours_A": {"N": [2.13], "Ru": [2.64, 2.65, 2.67, 2.67, 2.72, 2.73, 2.74, 2.78, 2.78], "Ti": [2.85]}, "guest_Voronoi_volume_A3": 13.2, "largest_move_of_the_host_A": 0.07, "guest_Bader_charge_e": -0.02, "guest_Hirshfeld_moment_muB": 0.0, "segregation_energy_eV": -0.33}}, {"form": "in place of Ru, 0.9 Å from the plane", "such_places_per_nm2": 2.96, "r²SCAN": {"site_without_the_guest": {"neighbours": "1 N at a mean 2.03 Å and 9 Ru at a mean 2.67 Å", "Voronoi_volume_A3": 12.9}, "guest_to_neighbours_A": {"N": [2.05], "Ru": [2.63, 2.66, 2.68, 2.7, 2.71, 2.73, 2.74, 2.78, 2.83]}, "guest_Voronoi_volume_A3": 13.4, "largest_move_of_the_host_A": 0.08, "guest_Bader_charge_e": -0.02, "guest_Hirshfeld_moment_muB": 0.0, "segregation_energy_eV": -0.31}}, {"form": "in place of Ru, 0.9 Å from the plane (the tightest site)", "such_places_per_nm2": 0.99, "r²SCAN": {"site_without_the_guest": {"neighbours": "3 N at a mean 2.43 Å, 9 Ru at a mean 2.67 Å and 1 Ti at a mean 2.84 Å", "Voronoi_volume_A3": 12.4}, "guest_to_neighbours_A": {"N": [2.46, 2.46, 2.47], "Ru": [2.65, 2.65, 2.65, 2.68, 2.68, 2.68, 2.78, 2.78, 2.78], "Ti": [2.79]}, "guest_Voronoi_volume_A3": 12.9, "largest_move_of_the_host_A": 0.05, "guest_Bader_charge_e": 0.01, "guest_Hirshfeld_moment_muB": 0.0, "segregation_energy_eV": -0.25}}, {"form": "in place of Ru, 0.9 Å from the plane", "such_places_per_nm2": 2.96, "r²SCAN": {"site_without_the_guest": {"neighbours": "2 N at a mean 2.34 Å and 9 Ru at a mean 2.66 Å", "Voronoi_volume_A3": 12.6}, "guest_to_neighbours_A": {"N": [2.14, 2.59], "Ru": [2.64, 2.65, 2.67, 2.68, 2.68, 2.71, 2.75, 2.8, 2.81], "Ti": [2.87]}, "guest_Voronoi_volume_A3": 13.1, "largest_move_of_the_host_A": 0.07, "guest_Bader_charge_e": -0.01, "guest_Hirshfeld_moment_muB": 0.0, "segregation_energy_eV": -0.24}}, {"form": "in place of Ru, 0.9 Å from the plane", "such_places_per_nm2": 2.96, "r²SCAN": {"site_without_the_guest": {"neighbours": "1 N at a mean 2.00 Å and 9 Ru at a mean 2.66 Å", "Voronoi_volume_A3": 12.8}, "guest_to_neighbours_A": {"N": [2.01], "Ru": [2.64, 2.66, 2.67, 2.71, 2.71, 2.72, 2.73, 2.74, 2.79]}, "guest_Voronoi_volume_A3": 13.4, "largest_move_of_the_host_A": 0.08, "guest_Bader_charge_e": -0.03, "guest_Hirshfeld_moment_muB": 0.0, "segregation_energy_eV": -0.17}}, {"form": "in place of Ru, 2.9 Å from the plane (the roomiest site)", "such_places_per_nm2": 0.99, "r²SCAN": {"site_without_the_guest": {"neighbours": "12 Ru at a mean 2.68 Å and 1 N at a mean 3.62 Å", "Voronoi_volume_A3": 13.6}, "guest_to_neighbours_A": {"Ru": [2.69, 2.69, 2.69, 2.7, 2.7, 2.7, 2.73, 2.73, 2.73, 2.75, 2.75, 2.75], "N": [3.54]}, "guest_Voronoi_volume_A3": 14.2, "largest_move_of_the_host_A": 0.13, "guest_Bader_charge_e": -0.3, "guest_Hirshfeld_moment_muB": 0.0, "segregation_energy_eV": -0.16}}], "lowest_form": {"segregation_energy_eV": {"r²SCAN": -0.36, "PBEsol": -0.21, "RPBE": -0.32}, "agreement": "The methods agree on the sign. In r²SCAN, PBEsol and RPBE the interface binds the guest. They span 0.15 eV, or 42% of the largest."}, "cohesion": {"method": "The cell is parted between its two materials by 13 Å of vacuum, with a dipole correction, and relaxed. The change in the work of separation is the guest's energy on the faces less that in its lowest form at the interface (Rice and Wang's measure), so a positive one strengthens it and a negative one embrittles it. This is ideal brittle parting, with no plasticity, and it matters only as far as the guest gathers there. r²SCAN relaxed 2 of the potential's forms on the faces. The two materials stay joined at the cell's second interface.", "lab_check": "This sort missed its lab check, of the sign of a guest's effect on adhesion. With the guest in the lowest form that counted on either face, r²SCAN (in some cases r²SCAN+rVV10) had the right sign in 12 of 13 cases where it lowers a measured adhesion, and in 6 of 11 where it raises one (3 of 11 before we found values on oxides' faces unsound, and stopped counting them). With the guest kept on the wire's face those were 9 of 13 and 9 of 11. Most of the measurements are loose, and a bare face can be far more reactive than a real one.", "with_the_guest_on_the_face_of_the_wire": {"form": "in place of Ru, 0.2 Å beyond the outermost plane of the face of Ru", "r²SCAN": {"site_without_the_guest": {"neighbours": "9 Ru at a mean 2.66 Å"}, "guest_to_neighbours_A": {"Ru": [2.73, 2.73, 2.73, 2.74, 2.74, 2.74, 2.74, 2.74, 2.74]}, "largest_move_of_the_host_A": 0.03, "guest_Bader_charge_e": -0.31, "guest_Hirshfeld_moment_muB": 0.0, "change_in_work_function_eV": -0.01, "segregation_energy_eV": -0.81}, "PBEsol": {"guest_Hirshfeld_moment_muB": 0.0}, "RPBE": {"guest_Hirshfeld_moment_muB": 0.0}, "change_in_work_of_separation_eV_per_guest": {"r²SCAN": -0.45, "PBEsol": -0.57, "RPBE": -0.49}, "at_this_coverage": {"r²SCAN": {"J_m2": -0.07, "percent_of_the_clean_work": -2.7}}, "agreement": "The methods agree on the sign. In r²SCAN, PBEsol and RPBE it lowers the work of separation of the interface. They span 0.12 eV, or 21% of the largest."}, "with_the_guest_on_the_face_of_the_other_material": {"form": "added, 1.2 Å beyond the outermost plane of the face of TiN", "r²SCAN": {"guest_to_neighbours_A": {"N": [2.15, 2.15, 2.15], "Ti": [2.71, 2.71, 2.71]}, "largest_move_of_the_host_A": 0.05, "guest_Bader_charge_e": 0.5, "guest_Hirshfeld_moment_muB": 0.38, "change_in_work_function_eV": -0.85, "segregation_energy_eV": 0.49}, "PBEsol": {"guest_Hirshfeld_moment_muB": 0.0}, "RPBE": {"guest_Hirshfeld_moment_muB": 0.17}, "change_in_work_of_separation_eV_per_guest": {"r²SCAN": 0.85, "PBEsol": 0.55, "RPBE": 0.68}, "at_this_coverage": {"r²SCAN": {"J_m2": 0.13, "percent_of_the_clean_work": 5.1}}, "agreement": "The methods agree on the sign. In r²SCAN, PBEsol and RPBE it raises the work of this parting, which isn't the easiest. They span 0.30 eV, or 35% of the largest."}}, "structure": {"about": "The lowest form at the interface, relaxed in r²SCAN, in Å, from the guest outwards. The interface is normal to z.", "cell": [[10.817, 0.0, 0.0], [-5.409, 9.368, 0.0], [0.0, 0.0, 21.232]], "atoms": "Pd 0.00 0.00 0.00; N 0.05 1.67 1.66; N -0.81 -1.35 1.77; Ru -1.30 -0.78 -2.14; Ru 0.07 1.57 -2.11; Ru -1.32 -2.34 -0.01; Ru 1.42 -0.77 -2.15; Ru -2.73 0.08 -0.05; Ru 2.75 -0.10 -0.07; Ru -1.28 2.46 0.06; Ru 1.51 2.35 0.06; Ru 1.44 -2.42 -0.05; N 2.13 -0.57 1.81; Ti -1.20 0.35 2.71; Ti 1.70 1.14 2.74; Ti 0.88 -1.78 2.79; N -2.90 0.84 1.81; Ru -2.61 1.58 -2.11; Ru 0.06 -3.11 -2.09; Ru 2.76 1.56 -2.09; N 1.26 -3.47 1.73; N 0.44 -0.09 4.06; N 2.94 2.34 1.72; Ru 0.05 0.01 -4.25; Ti -2.04 -2.53 2.82; Ti -0.44 3.29 2.76; Ru -3.97 -2.28 -0.09; Ru -4.00 -0.77 -2.15; Ru -1.28 3.90 -2.10; Ru -2.65 -3.12 -2.14; N -2.09 3.74 1.73; N -3.71 -2.05 1.88; Ru 1.42 3.89 -2.12; Ru -4.02 2.38 -0.06; Ru 2.77 -3.11 -2.14; Ru 4.12 -0.78 -2.15; Ru 4.15 -2.39 -0.09; Ti 3.79 -1.02 2.76; N -1.62 -4.17 1.72; N -1.63 2.07 4.06; N -2.46 -0.81 4.10; N 0.83 4.51 1.84; Ti -4.12 -0.36 2.76; Ru -2.65 0.01 -4.25; Ru -1.30 -2.34 -4.25; Ru -1.28 2.36 -4.24; Ti -3.33 2.52 2.79; Ru 1.41 -2.34 -4.25; Ru 1.42 2.35 -4.25; N -0.39 -2.98 4.08; Ru 2.76 0.00 -4.26; N 1.28 2.79 4.07; N 4.16 -2.72 1.88; Ru -2.58 -4.64 -0.08; N 2.52 -2.26 4.10; N 3.35 0.63 4.09; Ru -2.60 4.68 -0.07; N 5.05 0.17 1.87; Ru -5.40 0.01 -0.10; Ti 0.03 -4.66 2.83; Ti 0.03 1.59 5.25; Ti 2.51 4.02 2.77; Ti -0.81 -1.31 5.29; Ti 2.91 -3.94 2.79; Ti 2.11 -0.58 5.29; Ru -5.34 1.57 -2.13; Ru -3.99 3.92 -2.11; Ti -2.88 0.88 5.28; N -4.99 3.05 1.70; N -4.56 1.35 4.10; Ru -3.99 2.35 -4.24; Ru -4.00 -2.33 -4.26; Ru 0.06 -4.67 -4.24; Ru 4.12 -2.34 -4.26; Ti 1.25 -3.47 5.29; Ti 2.97 2.31 5.29; Ru -1.29 -0.77 -6.40; Ru 0.05 1.57 -6.39; N -1.22 0.38 6.46; Ru 1.41 -0.76 -6.40; Ru 5.48 -3.12 -2.15; N 1.70 1.10 6.46; N 0.87 -1.78 6.49; Ti -3.71 -2.01 5.33; Ti -2.07 3.77 5.29; Ru -5.36 0.01 -4.26; Ru -2.64 -4.68 -4.24; Ru 2.77 -4.67 -4.24; N -3.71 4.23 4.07; Ti -1.61 -4.20 5.29; Ti 0.87 4.47 5.29; N 5.44 -1.53 4.14; Ti -6.21 1.86 2.80; Ru -2.65 1.57 -6.39; Ru -5.33 4.68 -0.03; Ru -6.71 2.33 -0.04; Ru 0.06 -3.11 -6.41; Ru 2.76 1.58 -6.39; Ti 5.82 -3.21 2.76; N -0.38 3.27 6.46; N -2.04 -2.50 6.50; Ru 5.59 -4.66 -0.07; Ti 4.19 -2.74 5.32; Ti 5.02 0.15 5.32; Ru -4.00 -0.77 -6.40; N 4.60 -4.42 4.11; Ru -2.65 -3.12 -6.41; Ru -1.31 3.91 -6.40; N 3.79 -1.06 6.53; Ru 1.40 3.91 -6.40; Ru 2.75 -3.11 -6.41; Ru 4.11 -0.76 -6.40; N -3.30 2.54 6.49; N -4.13 -0.35 6.53; Ti 0.43 -0.11 7.81; Ti -4.96 3.05 5.29; N 0.04 -4.66 6.51; Ru -6.68 3.91 -2.11; N 2.53 3.99 6.49; N 2.94 -3.94 6.51; Ti -1.62 2.09 7.81; Ru -6.70 2.35 -4.23; Ti -2.47 -0.78 7.86; Ti -0.36 -2.98 7.77; Ru 5.47 -4.67 -4.26; Ti 1.31 2.77 7.81; Ru -5.35 1.58 -6.41; Ti 2.52 -2.30 7.78; Ru 0.05 0.02 -8.50; Ru -4.00 3.91 -6.41; N -6.63 3.51 4.07; Ti 3.34 0.58 7.86; N 0.04 1.58 8.68; N -0.81 -1.31 8.74; Ru -1.31 2.35 -8.51; Ru -2.66 0.00 -8.52; Ru 1.39 2.36 -8.51; Ru -1.32 -2.34 -8.53; Ru 2.77 0.02 -8.52; Ru 1.40 -2.32 -8.54; Ru 5.46 -3.11 -6.40; N 2.07 -0.62 8.74; Ti -4.56 1.37 7.78; N -6.21 1.83 6.50; Ti -3.25 -3.69 7.78; N -2.88 0.92 8.74; N 7.52 -3.70 4.11; N 5.85 -3.21 6.54; N 2.96 2.29 8.74; Ti -3.71 4.21 7.77; N 1.29 -3.48 8.89; Ru -4.01 2.35 -8.54; Ti 5.45 -1.54 7.90; Ru -4.02 -2.33 -8.55; N -2.04 3.76 8.74; Ru 0.05 -4.67 -8.54; Ru 4.10 -2.32 -8.55; N -3.65 -2.05 8.90; N 0.93 4.44 8.74; N -1.61 -4.18 8.89; Ru -6.71 3.92 -6.41; Ru -5.35 0.01 -8.54; Ru -2.66 -4.67 -8.54; Ru 2.74 -4.65 -8.53; Ti 4.66 -4.43 7.86; N 4.15 -2.77 8.90; N 5.03 0.20 8.90; N -4.97 3.03 8.89; Ru -1.24 -0.82 -10.57; Ru 0.04 1.58 -10.56; Ru 1.47 -0.70 -10.56; Ti -6.62 3.52 7.77; Ru -2.65 1.49 -10.56; Ru 0.08 -3.11 -10.59; Ru 2.75 1.67 -10.57; Ru -6.70 2.35 -8.53; Ru 5.44 -4.66 -8.51; Ru 2.71 -3.08 10.55; Ru -2.67 -3.15 10.55; Ru -1.40 3.88 -10.57; Ru 1.30 3.96 -10.56; Ru -3.95 -0.83 -10.61; Ru 4.12 -0.67 -10.61; Ru -5.33 1.60 10.55; Ru -4.05 3.89 -10.59; Ru 5.35 -3.13 -10.61; Ru -6.73 3.96 -10.59"}, "run_times": ["relaxations with the learned potential PET-MAD, which propose the guest's sites, 3 runs (96 to 187 atoms): 105 to 299 s each on 16 vCPUs (AMD EPYC, Intel Xeon).", "r²SCAN relaxation, 4 runs (96 to 97 atoms): 80 to 761 s each on 8 vCPUs (AMD EPYC, Intel Xeon).", "r²SCAN single point, with a search for lower electronic states, in the DFT code, 2 runs (96 atoms): 664 to 872 s each on 8 vCPUs (AMD EPYC).", "PBEsol stresses of the perfect crystal, for its lattice, in the DFT code (2 atoms): 13 s on 16 vCPUs (AMD EPYC).", "PBEsol single point, with a search for lower electronic states, in the DFT code, 2 runs (96 atoms): 578 to 662 s each on 8 vCPUs (AMD EPYC, Intel Xeon).", "RPBE stresses of the perfect crystal, for its lattice, in the DFT code (2 atoms): 13 s on 16 vCPUs (AMD EPYC).", "RPBE single point, with a search for lower electronic states, in the DFT code, 2 runs (96 atoms): 558 to 588 s each on 8 vCPUs (AMD EPYC, Intel Xeon).", "r²SCAN relaxation, 9 runs (187 atoms): 244 to 596 s each on 16 vCPUs (AMD EPYC, AMD EPYC 9755, Intel Xeon).", "r²SCAN single point, with a search for lower electronic states, in the DFT code, 8 runs (187 atoms): 1,214 to 2,063 s each on 16 vCPUs (AMD EPYC, Intel Xeon, Intel Xeon 6975P-C).", "PBEsol single point, with a search for lower electronic states, in the DFT code, 3 runs (187 to 188 atoms): 31 to 56 s each on one H100.", "PBEsol single point, with a search for lower electronic states, in the DFT code, 2 runs (187 atoms): 38 to 45 s each on one H200.", "RPBE single point, with a search for lower electronic states, in the DFT code, 3 runs (187 to 188 atoms): 31 to 62 s each on one H100.", "RPBE single point, with a search for lower electronic states, in the DFT code, 2 runs (187 atoms): 40 s each on one H200.", "r²SCAN relaxation (187 atoms): 22 s on one H200.", "r²SCAN relaxation, 3 runs (187 to 188 atoms): 17 to 22 s each on one H100.", "r²SCAN single point, with a search for lower electronic states, in the DFT code (187 atoms): 84 s on one H200.", "r²SCAN single point, with a search for lower electronic states, in the DFT code, 2 runs (187 to 188 atoms): 91 to 107 s each on one H100."]}